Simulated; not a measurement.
{"formula": "Y5Au2In", "space_group": "I4/mcm", "property": "electric field gradients and quadrupole couplings", "method": {"name": "r²SCAN", "program": "dft", "known_error": "These runs use the DFT code's usual PAW data, as the ground state did."}, "notes": ["The gradients are for atoms at rest. Vzz is the tensor's principal value of largest size. A coupling is the size of eQVzz/h, for the isotope's tabulated quadrupole moment Q (Stone, IAEA, INDC(NDS)-0833, 2021). A site's number counts its element's sites in the structure's order.", "Spin–orbit coupling is left out, which can move the gradients at and beside Au and In. In our tests it moved some heavy elements' by next to nothing, and Bi's in Bi₂Se₃ by over half.", "The gradients are those of the magnetic state, whose order, uneven filling of the orbitals or slight distortion can give a site a gradient or an asymmetry that the structure's symmetry forbids. Where it makes a site's atoms differ, the largest is given. An NQR line leaves out the hyperfine field of that order, which would split it."], "caution": "Some of these results are doubtful; see the notes after them.", "values": {"sites": {"Y1": {"Vzz_1e21_V_per_m2": 2.05, "asymmetry": 0.0}, "Y2": {"Vzz_1e21_V_per_m2": 2.25, "asymmetry": 0.15}, "Au": {"Vzz_1e21_V_per_m2": 18.9, "asymmetry": 0.13, "Vzz_axis": "along c", "isotope": "197Au", "quadrupole_coupling_size_MHz": 249, "highest_NQR_line_MHz": 125}, "In": {"Vzz_1e21_V_per_m2": -5.82, "asymmetry": 0.0, "isotope": "115In", "quadrupole_coupling_size_MHz": 109, "highest_NQR_line_MHz": 18.1}}}, "structure": {"cell": {"a": 8.054, "c": 13.293}, "sites": [["Y", "4c", 0, 0, 0], ["Y", "16l", 0.16, 0.66, 0.1407], ["Au", "8h", 0.3661, 0.8661, 0], ["In", "4a", 0, 0, 0.25]], "relaxed_in": "r²SCAN", "starting_structure": "a calculated one from the Alexandria database"}, "ground_state": {"method": "r²SCAN", "program": "dft", "energy_above_hull_meV_per_atom": 27, "magnetic_order": "ferromagnetic", "kind_of_order_is_decided_in_this_method": false}, "notes_on_the_results": {"notes": ["By Löwdin's projections in the DFT code, Au's d orbitals hold 9.52 electrons, and dxy + dx²−y² − (dxz + dyz)/2 − dz² is −0.02, with z along the axis of Vzz. These counts move charge from anions to cations, so they compare only between sites with like neighbours, and to about 0.03 electron. A positive imbalance makes Vzz more positive, but uneven p orbitals, which aren't counted, often outweigh it.", "The gradient at Au is less sure than the known error says. Those of linear gold(I) were 11 to 38% too small, and those of square-planar gold(III) up to 1.9 mm/s off, most of all where the measured one is near zero.", "At Y1, Y2 and In, a coarser mesh of k-points may change the gradient by up to a quarter, or by 0.04 × 10²¹ V/m² where it is small.", "The remaining notes are on the crystal's structure and ground state.", "The magnetic order is undecided, since a rougher run with opposed spins, which are slight within the atomic spheres, ended near or below parallel spins and wasn't followed up. DFT often gives a metal weak moments that the real one lacks, so this one's may not be real."]}, "run_times": {"this_property": ["r²SCAN single point with electric field gradients (16 atoms, 432 k-points, spin-polarised): 5.5 min on 16 vCPUs (Intel Xeon).", "r²SCAN single point with electric field gradients on a coarser k-mesh as a check (16 atoms, 200 k-points, spin-polarised): 7.2 min on 4 vCPUs (Intel Xeon).", "r²SCAN single point, 2 runs (16 atoms, 200 k-points, spin-polarised): 78 to 80 s each on 16 vCPUs (Intel Xeon).", "Together these used 2.6 vCPU-hours."]}}